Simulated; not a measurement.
{"formula": "Cu3Cr8SnS16", "space_group": "R3m", "property": "Mössbauer parameters", "of": {"nucleus": "119Sn"}, "method": {"name": "r²SCAN", "program": "dft", "known_error": "In our tests its isomer shifts missed 27 measured ones by 0.12 mm/s on average, and its splittings were typically a quarter off, and too large for tin(II)."}, "notes": ["The parameters are for atoms at rest. Velocities are for the γ ray of 23.87 keV. The splitting has the sign of eQVzz, for the excited level's tabulated quadrupole moment Q of −132 mb (Stone, IAEA, INDC(NDS)-0833, 2021).", "The hyperfine field rests on the calculated magnetic order, leaves out its orbital and dipolar parts, and isn't given as a value. At Sb in Pd₂MnSb it was 15% too large (Phys. Rev. C 13, OSTI 7362589).", "The isomer shift is against CaSnO₃ or SnO₂, from the density at the nucleus by a straight line that is fitted to the measured shifts of 27 sites. How well it ranks similar crystals hasn't been tested.", "Spin–orbit coupling is left out, which can move the gradients at and beside Sn. In our tests it moved some heavy elements' by next to nothing, and Bi's in Bi₂Se₃ by over half.", "The gradients are those of the magnetic state, whose order, uneven filling of the orbitals or slight distortion can give a site a gradient or an asymmetry that the structure's symmetry forbids.", "The remaining notes are on the crystal's structure and ground state.", "Without a U, r²SCAN can turn an insulating sulfide or selenide with moments into a metal, as r²SCAN did GaV₄S₈ in our tests, though most such metals had no gap in HSE06 either.", "r²SCAN can give a metal moments that are too large, or that the real one lacks, and can choose the wrong order."], "caution": "The crystal's structure or ground state is in some doubt; see the notes after the results.", "structure": {"cell": {"a": 7.069, "c": 34.46}, "sites": [["Cu", "3a", 0, 0, 0], ["Cu", "3a", 0, 0, 0.1247], ["Cu", "3a", 0, 0, 0.5008], ["Cr", "3a", 0, 0, 0.3168], ["Cr", "3a", 0, 0, 0.8108], ["Cr", "9b", 0.1618, 0.8382, 0.8926], ["Cr", "9b", 0.1627, 0.8373, 0.3982], ["Sn", "3a", 0, 0, 0.6256], ["S", "3a", 0, 0, 0.1909], ["S", "3a", 0, 0, 0.4349], ["S", "3a", 0, 0, 0.6955], ["S", "3a", 0, 0, 0.9323], ["S", "9b", 0.1481, 0.8519, 0.2682], ["S", "9b", 0.1572, 0.8428, 0.7697], ["S", "9b", 0.1772, 0.8228, 0.0233], ["S", "9b", 0.1774, 0.8226, 0.5208]], "relaxed_in": "r²SCAN", "starting_structure": "a guess, made by putting other elements into another crystal's structure, and relaxing or resizing it with learned potentials"}, "values": {"sites": {"Sn": {"isomer_shift_mm_per_s": 1.57, "quadrupole_splitting_mm_per_s": 0.07, "Vzz_1e21_V_per_m2": -0.88, "asymmetry": 0, "Vzz_axis": "along c (towards a neighbouring S)", "contact_hyperfine_field_T": null}}}, "ground_state": {"method": "r²SCAN", "program": "dft", "energy_above_hull_meV_per_atom": 0, "magnetic_order": "ferromagnetic", "kind_of_order_is_decided_in_this_method": false}, "notes_on_the_results": {"notes": ["At Sn the calculation gives a contact hyperfine field of +33.3 T, counted as positive along the crystal's net spin moment.", "By Löwdin's projections, Sn's valence shell holds 1.22 s and 1.91 p electrons, of which the p orbital along the axis of Vzz holds 0.64 electrons, and the two across it 0.63 each on average. These counts move charge from anions to cations, so they compare only between sites with like neighbours, and to about 0.03 electron. In our tests an imbalance of under 0.2 electron followed the gradient poorly. In a few test crystals an s electron was worth about +3.6 mm/s of shift, and a p electron −0.4.", "The remaining notes are on the crystal's structure and ground state.", "The magnetic order is undecided, since the lowest states are too close to rank with confidence."]}, "run_times": {"this_property": ["r²SCAN single point with electric field gradients, 2 runs (28 atoms, spin-polarised): 85 s (108 k-points) and 3.0 min (242 k-points) on 16 vCPUs (AMD EPYC).", "r²SCAN single point (28 atoms, 196 k-points, spin-polarised): 2.4 min on 16 vCPUs (AMD EPYC).", "Together these used 1.8 vCPU-hours."]}}